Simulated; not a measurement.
{"formula": "Mg4Pd15Te", "space_group": "P4/mmm", "property": "electric field gradients and quadrupole couplings", "method": {"name": "r²SCAN", "program": "our DFT code", "known_error": "In our tests on 74 crystals, 83 quadrupole couplings of various elements lay typically 10% from the measured ones, and within 25% four times in five, though small ones can be far off."}, "notes": ["The gradients are for atoms at rest. Vzz is the tensor's principal value of largest size. A coupling is the size of eQVzz/h, for the isotope's tabulated quadrupole moment Q (Stone, IAEA, INDC(NDS)-0833, 2021). A site's number counts its element's sites in the structure's order.", "Spin–orbit coupling is left out, which can move the gradients at and beside Te. In our tests it moved some heavy elements' by next to nothing, and Bi's in Bi₂Se₃ by over half."], "caution": "Some of these results are doubtful; see the notes after them.", "values": {"sites": {"Mg1": {"Vzz_1e21_V_per_m2": 0.11, "asymmetry": 0.0, "Vzz_axis": "along c", "isotope": "25Mg", "quadrupole_coupling_size_MHz": 0.53, "highest_NQR_line_MHz": 0.159}, "Mg2": {"Vzz_1e21_V_per_m2": 0.0}, "Pd1": {"Vzz_1e21_V_per_m2": -8.45, "asymmetry": 0.0, "isotope": "105Pd", "quadrupole_coupling_size_MHz": 135, "highest_NQR_line_MHz": 40.4}, "Pd2": {"Vzz_1e21_V_per_m2": -4.68, "asymmetry": 0.48, "isotope": "105Pd", "quadrupole_coupling_size_MHz": 74.6, "highest_NQR_line_MHz": 21.5}, "Pd3": {"Vzz_1e21_V_per_m2": -3.68, "asymmetry": 0.0, "isotope": "105Pd", "quadrupole_coupling_size_MHz": 58.8, "highest_NQR_line_MHz": 17.6}, "Pd4": {"Vzz_1e21_V_per_m2": -3.49, "asymmetry": 0.0, "isotope": "105Pd", "quadrupole_coupling_size_MHz": 55.7, "highest_NQR_line_MHz": 16.7}, "Pd5": {"Vzz_1e21_V_per_m2": -6.12, "asymmetry": 0.17, "isotope": "105Pd", "quadrupole_coupling_size_MHz": 97.7, "highest_NQR_line_MHz": 29.1}, "Pd6": {"Vzz_1e21_V_per_m2": -3.7, "asymmetry": 0.28, "isotope": "105Pd", "quadrupole_coupling_size_MHz": 59.0, "highest_NQR_line_MHz": 17.4}, "Te": {"Vzz_1e21_V_per_m2": 8.54, "asymmetry": 0.0}}}, "structure": {"cell": {"a": 3.957, "c": 19.763}, "sites": [["Mg", "2g", 0, 0, 0.2053], ["Mg", "2g", 0, 0, 0.4012], ["Pd", "1c", 0.5, 0.5, 0], ["Pd", "2e", 0, 0.5, 0.5], ["Pd", "2h", 0.5, 0.5, 0.2041], ["Pd", "2h", 0.5, 0.5, 0.4022], ["Pd", "4i", 0, 0.5, 0.1046], ["Pd", "4i", 0, 0.5, 0.3034], ["Te", "1a", 0, 0, 0]], "relaxed_in": "r²SCAN", "starting_structure": "a calculated one from the Alexandria database"}, "ground_state": {"method": "r²SCAN", "program": "our DFT code", "energy_above_hull_meV_per_atom": 35, "magnetic_order": "none"}, "notes_on_the_results": {"notes": ["At Mg2, Vzz is under 0.005 in size, and is counted as zero.", "The gradient at Pd1, Pd2, Pd3, Pd4, Pd5 and Pd6 is what is left of large parts that cancel. In our repeats of gradients over 0.3 × 10²¹ V/m² that passed our other checks, our DFT code's and VASP's sizes differed by over a quarter at 3 of 36 sites of Pd and 12 of 55 of Pt.", "At Pd1, Pd2, Pd3, Pd4, Pd5, Pd6 and Te, a coarser mesh of k-points may change the gradient by up to a quarter, or by 0.04 × 10²¹ V/m² where it is small."]}, "run_times": {"this_property": ["Our DFT code, r²SCAN single point with electric field gradients, 2 runs (20 atoms): 17 s (324 k-points) and 23 s (676 k-points) on 16 vCPUs (Intel Xeon)."]}}